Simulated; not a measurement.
{"formula": "InGa3As4", "space_group": "P-43m", "property": "shifts of the vibrations at Γ with pressure", "method": {"name": "harmonic modes at Γ, from force constants by displacements in r²SCAN+rVV10, in cells with 2% less and more volume, with the shape and atoms relaxed", "program": "The DFT code, with our own scripts for the modes and their slopes", "known_error": "In our tests on 14 insulators without moments, half of 62 measured slopes, all under 10 cm⁻¹ per GPa, were met within 0.4, and nine in ten within 1.1."}, "notes": ["A Grüneisen parameter is −d ln ν/d ln V, and a slope is that times the frequency over the bulk modulus, both at zero pressure and 0 K.", "In our tests, two codes' Grüneisen parameters differed by up to 0.15 for lines above 170 cm⁻¹, and mostly by up to 0.4 for those from 90 to 150, and none under 90 was compared. For a line near 90 cm⁻¹ that pressure softens fast, they were −5.9 and −4.4.", "Polar modes are taken at their transverse frequencies."], "caution": "The crystal's structure or ground state is in some doubt; see the notes after the results.", "structure": {"cell": {"a": 5.757}, "sites": [["In", "1a", 0, 0, 0], ["Ga", "3c", 0, 0.5, 0.5], ["As", "4e", 0.2596, 0.2596, 0.2596]], "relaxed_in": "r²SCAN+rVV10", "starting_structure": "an ordered model of a disordered alloy, made by putting other elements into a structure from the Materials Project or the Crystallography Open Database and relaxing it with the learned potential PET-OMat"}, "values": {"highest_mode_slope_cm-1_per_GPa": 4.9, "highest_mode_gruneisen_parameter": 1.35, "least_gruneisen_parameter_of_modes_from_50_cm-1": -1.5, "modes": [{"frequency_cm-1": 65, "symmetry": "T2", "allowed_in": "Raman and infrared", "gruneisen_parameter": -1.5, "slope_cm-1_per_GPa": -1.4, "kinetic_energy_and_motion": "In 38%, As 37%, Ga 25%"}, {"frequency_cm-1": 78, "symmetry": "T1", "allowed_in": "neither Raman nor infrared", "gruneisen_parameter": -1.2, "slope_cm-1_per_GPa": -1.3, "kinetic_energy_and_motion": "Ga 59%, As 41%"}, {"frequency_cm-1": 212, "symmetry": "E", "allowed_in": "Raman", "gruneisen_parameter": 1.3, "slope_cm-1_per_GPa": 3.9, "kinetic_energy_and_motion": "As 100%"}, {"frequency_cm-1": 217, "symmetry": "T2", "allowed_in": "Raman and infrared", "gruneisen_parameter": 1.04, "slope_cm-1_per_GPa": 3.2, "kinetic_energy_and_motion": "Ga 55%, In 33%"}, {"frequency_cm-1": 225, "symmetry": "A1", "allowed_in": "Raman", "gruneisen_parameter": 1.11, "slope_cm-1_per_GPa": 3.5, "kinetic_energy_and_motion": "As 100%; stretches In–As"}, {"frequency_cm-1": 237, "symmetry": "T1", "allowed_in": "neither Raman nor infrared", "gruneisen_parameter": 1.77, "slope_cm-1_per_GPa": 6.0, "kinetic_energy_and_motion": "As 59%, Ga 41%; stretches Ga–As"}, {"frequency_cm-1": 244, "symmetry": "T2", "allowed_in": "Raman and infrared", "gruneisen_parameter": 1.45, "slope_cm-1_per_GPa": 5.0, "kinetic_energy_and_motion": "As 54%, Ga 36%"}, {"frequency_cm-1": 255, "symmetry": "T2", "allowed_in": "Raman and infrared", "gruneisen_parameter": 1.35, "slope_cm-1_per_GPa": 4.9, "kinetic_energy_and_motion": "Ga 51%, As 48%; stretches Ga–As"}], "bulk_modulus_GPa": 70}, "ground_state": {"method": "r²SCAN+rVV10", "program": "dft", "energy_above_hull_meV_per_atom": 20, "magnetic_order": "none"}, "notes_on_the_results": {"notes": ["A separate calculation of its harmonic spectrum, by frozen waves, found no imaginary mode at its own wavevectors.", "The remaining notes are on the crystal's structure and ground state.", "At its size, the gap in r²SCAN+rVV10 is typically 20 to 40% too narrow, by our tests, and can be under half the real one."]}, "run_times": {"this_property": ["r²SCAN+rVV10 relaxation in a fixed cell, 3 runs (8 atoms, 256 k-points): from 12 s (1 step) to 19 s (3 steps) on 4 vCPUs (Intel Xeon), summing to 49 s.", "r²SCAN+rVV10 finite-difference Γ-point phonons with their ground state, 3 runs (8 atoms, 256 k-points): 28 to 49 s each on 16 vCPUs (AMD EPYC), summing to 1.9 min.", "Together these used 33 vCPU-minutes."]}}